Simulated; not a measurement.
{"series": "Knocking Mo, kicked with one shared ligand, off bare Mo(100), along the normal, after a modification (added N)", "what_changes": "the coverage, and with it the site", "about": "These values are gathered from the members' own records, and the series may have further members that aren't given here. A pair of members is compared in the methods that have both. The methods disagree on it if two put it in opposite orders, each by more than any stated margin, and it's otherwise too close to tell if one is within that margin. Signs are counted likewise. A percentage is null where the mean size is within the margin. Agreement between methods doesn't show that they're right.", "quantities": [{"quantity": "the least kick that takes it off, in eV", "methods_and_checks": ["Molecular dynamics in r²SCAN in VASP, on few k-points, with each threshold found to within 3%. Where surfaces are compared, each has one site, chosen for its few bonds to the host, and beside a foreign atom if any is. It needn't be the easiest site. A group's atoms all get the same velocity, and the threshold for a recoil of just one of them could be quite different. A sample was searched again in other functionals. Three thresholds in r²SCAN were checked against electron-beam damage. A threshold's largest part is the energy to free an atom, which was checked by 24 elements' cohesive energies, without zero-point or spin–orbit terms. In r²SCAN those are a mean of 0.36 eV (6%) off, and the differences between elements 0.51 eV (25%), of which 94% have the right sign. The three thresholds meet the marks that were set beforehand, but those differences miss theirs, of 20%, so a comparison between elemental solids is rough."], "members": [{"member": "1 in the cell, or 1.3 per nm²: MoN from atom 48, with 13 bonds to Mo", "note": "Mo leaves. Its own record lists doubts.", "r²SCAN": 7.84}, {"member": "2 in the cell, or 2.5 per nm²: MoN from atom 50, with 14 bonds to Mo and N", "note": "Mo leaves. Its own record lists doubts.", "r²SCAN": 7.74}, {"member": "6 in the cell, or 7.6 per nm²: MoN from atom 50, with 16 bonds to Mo and N", "r²SCAN": 13.9}, {"member": "12 in the cell, or 15.2 per nm²: MoN from atom 35, with 13 bonds to Mo and N", "note": "Its own record lists doubts.", "r²SCAN": 9.36}]}, {"quantity": "the frozen removal energy, in eV", "methods_and_checks": ["In VASP, on few k-points. The energy to take the kicked atoms far away with every atom frozen, theirs and the slab's, as single points on the r²SCAN structure. The slab and the free atoms are each neutral, and each the lowest that a few starting spins led to. The other methods start from r²SCAN's electronic states, and only rVV10 has long-range dispersion. Nothing relaxes, so it's more than a desorption energy. It can't be measured."], "members": [{"member": "1 in the cell, or 1.3 per nm²: MoN from atom 48, with 13 bonds to Mo", "note": "Its own record lists doubts.", "r²SCAN": 11.02, "r²SCAN+rVV10": 11.51, "PBEsol": 12.66, "RPBE": 10.11}, {"member": "2 in the cell, or 2.5 per nm²: MoN from atom 50, with 14 bonds to Mo and N", "note": "Its own record lists doubts.", "r²SCAN": 11.84, "r²SCAN+rVV10": 12.34, "PBEsol": 13.61, "RPBE": 10.94}, {"member": "6 in the cell, or 7.6 per nm²: MoN from atom 50, with 16 bonds to Mo and N", "r²SCAN": 10.39, "r²SCAN+rVV10": 10.9, "PBEsol": 12.0, "RPBE": 9.32}, {"member": "12 in the cell, or 15.2 per nm²: MoN from atom 35, with 13 bonds to Mo and N", "note": "Its own record lists doubts.", "r²SCAN": 10.17, "r²SCAN+rVV10": 10.68, "PBEsol": 11.17, "RPBE": 8.67}], "agreement": {"margin": 0.1, "all methods": {"on_each_member's_sign": {"agree": 4, "disagree": 0}, "on_each_pair's_order": {"agree": 6, "disagree": 0}}, "r²SCAN+rVV10 against r²SCAN": {"on_each_member's_sign": {"agree": 4, "disagree": 0}, "on_each_pair's_order": {"agree": 6, "disagree": 0}, "mean_difference": 0.502, "mean_absolute_difference_as_percent_of_the_mean_size": 4.6, "mean_absolute_difference_in_changes_between_members_as_percent_of_their_mean_size": 1.2}, "PBEsol against r²SCAN": {"on_each_member's_sign": {"agree": 4, "disagree": 0}, "on_each_pair's_order": {"agree": 6, "disagree": 0}, "mean_difference": 1.5, "mean_absolute_difference_as_percent_of_the_mean_size": 13.9, "mean_absolute_difference_in_changes_between_members_as_percent_of_their_mean_size": 41.5}, "RPBE against r²SCAN": {"on_each_member's_sign": {"agree": 4, "disagree": 0}, "on_each_pair's_order": {"agree": 6, "disagree": 0}, "mean_difference": -1.1, "mean_absolute_difference_as_percent_of_the_mean_size": 10.1, "mean_absolute_difference_in_changes_between_members_as_percent_of_their_mean_size": 34.8}}}]}